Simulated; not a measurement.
{"formula": "Ni3Ga2Te2", "space_group": "R-3m", "property": "relaxed structure and formation energy", "method": {"name": "r²SCAN", "program": "dft", "known_error": "On magnetic metals in our tests, it missed measured formation enthalpies by 0.08 eV per atom and volumes by 2% on average. Its competing phases and elements may have used any of our builds. Put on one zero, their energies agreed within 0.13 meV per atom in nine of ten, but about one magnetic run in fifty ended in another state."}, "notes": ["The values with spin–orbit coupling rest on a further run, with no atom moved and the spins started along c. All the others leave it out.", "The hull is built from a list of measured and predicted phases of these elements, in the same method. Most of those were relaxed by a learned potential and then loosely by DFT, which in a few left the potential's cell as it was.", "In our tests the cohesive energies of 22 transition metals missed by 0.4 eV per atom on average, and a compound carries its elements' errors in proportion.", "The states at the Fermi level are averaged over about 0.1 eV.", "A label such as Ga1 counts that element's sites, in the structure's order.", "The formation energy is relative to ferromagnetic fcc Ni, α-Ga and trigonal Te.", "Our list of phases has no other structure of this formula, so none was compared."], "caution": "Some of these results are doubtful; see the notes after them.", "values": {"formation_energy_eV_per_atom": -0.05, "energy_above_hull_meV_per_atom": 300, "cohesive_energy_eV_per_atom": 3.5, "band_gap_eV": 0.0, "states_at_fermi_level_per_eV_per_atom": 0.47, "unenhanced_sommerfeld_coefficient_mJ_per_K2_per_mol_of_atoms": 1.12, "density_g_per_cm3": 6.68, "volume_Å3_per_atom": 20.26, "magnetic_order": "antiferromagnetic", "kind_of_order_is_decided_in_this_method": true, "net_moment_μB_per_formula_unit": 0.0, "formation_energy_with_spin_orbit_eV_per_atom": -0.046, "band_gap_with_spin_orbit_eV": 0.0, "states_at_fermi_level_with_spin_orbit_per_eV_per_atom": 0.46, "dimensions_of_bonding": 3, "is_polar": false, "nearest_neighbours_Å": {"Ni–Ga": 2.46, "Ni–Ni": 2.46, "Ni–Te": 2.5, "Ga–Te": 3.14}, "neighbours": {"Ni": "4 Ni at 2.46 Å, 2 Ga at 2.46 Å and 2 Te at 2.50 Å", "Ga1": "6 Te at 3.14 Å", "Ga2": "6 Ni at 2.46 Å", "Te": "3 Ni at 2.50 Å and 3 Ga at 3.14 Å"}, "lowest_mixture_of_other_formulas": [{"formula": "Ni3GaTe2", "space_group": "P6_3/mmc", "share_of_atoms": 0.579, "formation_energy_eV_per_atom": -0.308, "structure_is_from": "OQMD"}, {"formula": "Ni13Ga9", "space_group": "C2/m", "share_of_atoms": 0.236, "formation_energy_eV_per_atom": -0.376, "structure_is_from": "the Materials Project"}, {"formula": "GaTe", "space_group": "C2/m", "share_of_atoms": 0.186, "formation_energy_eV_per_atom": -0.445, "structure_is_from": "the Materials Project"}], "energy_above_that_mixture_meV_per_atom": 300}, "structure": {"cell": {"a": 4.924, "c": 20.271}, "sites": [["Ni", "9d", 0.5, 0, 0.5], ["Ga", "3a", 0, 0, 0], ["Ga", "3b", 0, 0, 0.5], ["Te", "6c", 0, 0, 0.2681]], "relaxed_in": "r²SCAN", "before_relaxation": {"source": "a guess, made by putting other elements into a known structure and scaling its cell", "space_group": "R-3m", "cell": {"a": 5.533, "c": 13.923}, "sites": [["Ni", "9d", 0.5, 0, 0.5], ["Ga", "3a", 0, 0, 0], ["Ga", "3b", 0, 0, 0.5], ["Te", "6c", 0, 0, 0.272]]}}, "notes_on_the_results": {"notes": ["DFT reaches this structure both by itself and after a learned potential has taken the relaxation's first steps. No distortion of lower symmetry was looked for, except any that an order of spins or orbitals brings, so the crystal may be unstable against one.", "The crystal's relaxation moved far from the starting structure.", "Through its 6 Te, Ga1 shares edges with 6 Ga. That count leaves out Ni.", "Only some starts reach its moments, and DFT often gives such a metal moments that the real one lacks, so this one's may not be real."]}, "run_times": {"relaxation_and_ground_state": ["The learned potential PET-OMat, first guess at the structure, which DFT may not use (7 atoms): 12 s on 4 vCPUs (Intel Xeon).", "r²SCAN single point, 24 runs: from 6 s (7 atoms, 320 k-points, light settings) to 31 s (7 atoms, 320 k-points, spin-polarised, light settings) on 4 vCPUs, summing to 6.0 min.", "r²SCAN single point, 13 runs (14 atoms, spin-polarised, light settings): from 8 s to 23 s (both of those: 200 k-points) on 16 vCPUs, summing to 3.0 min.", "r²SCAN relaxation, 4 runs (7 atoms): from 12 s (108 k-points, 6 steps) to 25 s (320 k-points, 7 steps) on 4 vCPUs, summing to 80 s.", "r²SCAN relaxation, 6 runs: from 13 s (7 atoms, 700 k-points, 5 steps) to 70 s (14 atoms, 400 k-points, spin-polarised, 12 steps) on 16 vCPUs (AMD EPYC), summing to 3.1 min.", "r²SCAN single point with band energies (14 atoms, 400 k-points, bands at 88 k-points, spin-polarised): 39 s on 16 vCPUs (AMD EPYC).", "r²SCAN single point with density of states (14 atoms, 100 k-points, 800-point k-mesh for the density of states, spin-polarised): 20 s on 16 vCPUs (AMD EPYC).", "r²SCAN+SOC single point with density of states (14 atoms, 100 k-points, 800-point k-mesh for the density of states): 55 s on 16 vCPUs (AMD EPYC).", "Together these used 2.6 vCPU-hours."]}}